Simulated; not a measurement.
{"material": "amorphous SiO₂/largely crystalline HfO₂ with an oxide layer of 75% In and 25% Mg", "family": "dipole layers between amorphous silica and largely crystalline hafnia", "design": {"dopant": "Mg", "codopant": "In", "share": 75}, "added_cations_1e14_per_cm2": {"In": 5.44, "Mg": 1.81}, "method": "Learned potentials made this structure. NEP89 quenched the two films, and PET-MAD relaxed them, and then, with every mass set to 25 u, melted the middle of the stack at 5000 K, held it at 3200 K for 4.5 ps, cooled it to 1400 K in 9 ps and then to 100 K, and relaxed it. r²SCAN at 500 eV (PAW, Γ point, dipole correction) then relaxed it for up to 12 steps, towards 0.12 eV/Å. Atoms tagged 0 stayed where the potentials put them, and those tagged 2 moved as one body. The undoped stacks' and crystalline oxides' values were calculated beforehand in the DFT code, with the same PAW files. A threshold shift is the vacuum step of a blank, which is the same stack with a layer of HfO₂, less this stack's.", "check_against_measurements": "This method missed its check: for six elements, differences between mean shifts were 0.32 V off, where 0.25 was allowed and predicting no change gives 0.44. That supports a large change's direction, and not its size. The other quantities are unchecked. No measured shift was compared for In.", "limits": "There is no silicon channel, gate metal or fixed charge, and the layer was put at the interface by hand. The potentials have no explicit long-range electrostatics. PET-MAD's energies favour large dipoles more than r²SCAN's do, so it probably exaggerates differences between layers. The slab's free faces can set its gap. The melt's height is fixed by an assumed volume for each oxide, which the added thickness mostly repeats.", "note": "This is one small glass. Its step scatters from glass to glass by 0.6 to 1.2 V, depending on the layer, so only the mean of many is a prediction. A state's shares are as the DFT code divides it among the atoms, and another division would give other shares.", "zero_of_the_shifts": "The blank only adds HfO₂ to HfO₂, which should shift nothing, yet its vacuum step lies 0.26 ± 0.05 V from that of the stack with no layer, for an unknown cause. So the zero of these shifts is unsure by about that much, and those from the blank were mostly more negative than the measured ones.", "threshold_shift_of_all_cells_V": {"mean": -0.276, "standard_error": 0.065, "cells": 128, "mean_from_the_stack_with_no_layer": -0.012}, "r2SCAN": {"vacuum_step_hafnia_less_silica_eV": -0.677, "slab_gap_eV": 3.248, "highest_filled_state_shares": {"O": 0.93, "Si": 0.04, "Hf": 0.01, "In": 0.0, "Mg": 0.01}, "lowest_empty_state_shares": {"O": 0.56, "Si": 0.21, "Hf": 0.03, "In": 0.19, "Mg": 0.01}, "threshold_shift_V": -0.967, "largest_force_left_eV_per_angstrom": 0.247, "dopants": {"In": {"effective_coordination_number": 4.63, "oxygen_bond_angstrom": 2.106, "share_of_its_oxygens_on_Si": 0.4, "share_of_its_oxygens_on_Hf": 0.68}, "Mg": {"effective_coordination_number": 3.77, "oxygen_bond_angstrom": 2.013, "share_of_its_oxygens_on_Si": 0.62, "share_of_its_oxygens_on_Hf": 0.62}}, "Si_O_Si_bridges": 40, "oxygens_on_one_Si": 15, "O_O_bonds": 0}, "structure_from_the_learned_potentials": {"cell_angstrom": [10.5, 10.5, 29.0], "elements": "O O O O O O Si Si Si O O O Si O Si Si Si Si O O O O O Si O O O Si O O Si O O O Si O O O Si O O Si O O O O O Si Si O Si O O O O O Si O O Si O Si O Si Si Si O O Si O O O O Hf Hf O Hf Hf O O Hf O O O Hf O O O O O O O Hf O Hf O O O O O Hf Hf O O O Hf Hf Hf O Hf O Hf O O O Hf O Hf O O O O O Hf O O O O O Hf O O Hf O Hf O O O Hf O O Hf Hf O In O O O O In O In O Mg O O O In In In O Mg O", "tags": "1100110000001101000110000111010110110110110000010000101110000101010101111222211212222121212221212122212221121111211212122121111222121111111122121111111111111111111", "positions_angstrom": [[1.837, 1.799, 13.625], [1.214, 4.394, 13.48], [2.245, 6.961, 6.046], [9.739, 0.756, 5.26], [1.763, 0.512, 10.764], [7.777, 10.186, 9.605], [4.377, 3.445, 6.828], [8.325, 4.834, 6.608], [2.793, 5.748, 6.975], [3.972, 4.904, 6.196], [1.731, 2.239, 8.898], [9.006, 8.667, 5.588], [4.957, 10.364, 12.245], [3.626, 9.561, 12.638], [6.05, 4.673, 8.836], [8.596, 1.342, 12.806], [5.438, 9.182, 6.664], [8.047, 7.608, 6.385], [8.058, 1.578, 7.031], [0.877, 2.944, 11.319], [4.118, 7.565, 10.787], [2.16, 9.079, 7.797], [0.265, 2.458, 6.836], [9.608, 6.411, 8.619], [4.755, 3.789, 8.388], [6.894, 4.002, 10.0], [8.352, 8.623, 15.14], [9.284, 10.475, 10.232], [3.973, 8.956, 5.989], [8.347, 4.705, 12.097], [6.451, 1.424, 6.908], [7.78, 2.181, 11.658], [3.335, 3.356, 12.168], [10.213, 9.863, 7.467], [8.72, 6.316, 11.674], [9.92, 1.382, 9.718], [1.187, 9.284, 5.39], [5.733, 6.206, 9.25], [4.649, 2.938, 13.013], [9.506, 5.06, 7.721], [9.435, 6.156, 10.2], [1.786, 3.177, 12.673], [5.422, 9.258, 8.307], [1.712, 4.614, 7.447], [3.032, 2.526, 6.714], [6.487, 8.022, 6.258], [5.645, 2.652, 6.196], [4.385, 7.002, 9.374], [9.346, 2.083, 6.17], [3.34, 6.514, 8.287], [2.411, 8.58, 6.261], [6.914, 4.845, 7.455], [7.64, 0.759, 13.923], [8.411, 7.38, 7.994], [10.41, 9.323, 9.846], [9.238, 0.117, 11.868], [0.943, 1.768, 10.211], [0.404, 7.352, 8.39], [8.251, 6.157, 5.671], [1.647, 2.975, 7.469], [6.047, 0.08, 6.105], [5.524, 6.634, 15.389], [5.942, 1.275, 8.441], [7.205, 3.663, 11.549], [10.173, 9.781, 5.846], [6.184, 10.411, 9.32], [8.738, 3.546, 5.687], [5.312, 10.374, 10.649], [0.667, 8.96, 8.411], [5.866, 3.822, 12.407], [9.628, 2.346, 13.581], [4.986, 1.369, 12.771], [6.865, 6.487, 18.847], [2.066, 4.44, 22.208], [9.063, 4.434, 22.214], [0.314, 0.299, 21.916], [0.319, 7.024, 23.309], [7.492, 8.168, 19.568], [3.738, 9.198, 17.818], [7.317, 5.549, 21.929], [6.84, 9.76, 14.923], [7.317, 0.3, 21.923], [5.568, 5.88, 23.74], [0.298, 3.02, 21.725], [3.815, 1.771, 23.309], [7.411, 9.372, 17.964], [2.064, 0.631, 23.726], [5.555, 3.925, 19.965], [5.562, 3.068, 23.693], [2.112, 9.434, 20.101], [2.074, 8.324, 23.672], [3.833, 8.273, 21.721], [0.31, 1.772, 23.308], [9.298, 7.274, 18.866], [3.824, 7.026, 23.308], [6.722, 5.962, 16.245], [9.069, 8.321, 23.686], [9.707, 6.596, 12.927], [2.07, 5.884, 23.732], [2.057, 3.07, 23.675], [5.569, 9.685, 22.204], [8.936, 0.351, 18.197], [9.065, 0.626, 23.734], [3.818, 0.3, 21.914], [5.574, 8.322, 23.684], [7.497, 3.061, 19.565], [5.585, 10.479, 18.143], [5.568, 4.435, 22.217], [5.364, 6.158, 13.861], [3.64, 3.007, 19.587], [2.129, 4.318, 20.142], [5.488, 5.282, 17.958], [5.56, 0.625, 23.732], [1.778, 2.161, 18.994], [1.642, 7.582, 15.71], [7.313, 1.772, 23.316], [5.354, 8.27, 15.376], [9.064, 9.685, 22.207], [4.203, 3.591, 17.69], [9.072, 5.878, 23.738], [3.823, 3.021, 21.728], [9.049, 9.539, 20.108], [3.821, 5.548, 21.924], [3.196, 2.932, 16.073], [0.014, 4.787, 18.085], [9.394, 2.017, 19.22], [4.143, 1.139, 18.988], [9.056, 3.069, 23.692], [7.311, 3.018, 21.731], [2.067, 9.69, 22.201], [6.086, 9.401, 12.951], [0.315, 5.546, 21.923], [3.638, 8.043, 19.539], [6.998, 1.239, 18.867], [0.305, 3.483, 19.534], [8.994, 4.326, 20.189], [0.284, 9.858, 18.168], [7.297, 4.087, 17.909], [1.234, 6.004, 16.918], [5.53, 9.084, 19.889], [0.313, 8.271, 21.723], [7.321, 7.026, 23.315], [0.313, 8.384, 19.529], [7.323, 8.27, 21.726], [2.199, 0.285, 18.229], [2.129, 1.231, 16.309], [4.262, 6.28, 19.169], [1.981, 4.372, 16.164], [9.932, 6.139, 15.941], [1.774, 10.359, 12.647], [4.436, 3.169, 14.584], [8.572, 5.743, 17.516], [5.758, 0.335, 16.256], [3.468, 8.158, 16.136], [7.386, 7.153, 11.487], [0.507, 9.778, 14.1], [4.282, 6.245, 16.428], [5.584, 7.448, 12.358], [0.285, 1.16, 15.071], [10.202, 7.878, 14.662], [9.322, 0.996, 16.45], [9.852, 4.488, 13.48], [1.747, 7.227, 18.643]]}, "structure_after_r2SCAN": {"cell_angstrom": [10.5, 10.5, 29.0], "elements": "O O O O O O Si Si Si O O O Si O Si Si Si Si O O O O O Si O O O Si O O Si O O O Si O O O Si O O Si O O O O O Si Si O Si O O O O O Si O O Si O Si O Si Si Si O O Si O O O O Hf Hf O Hf Hf O O Hf O O O Hf O O O O O O O Hf O Hf O O O O O Hf Hf O O O Hf Hf Hf O Hf O Hf O O O Hf O Hf O O O O O Hf O O O O O Hf O O Hf O Hf O O O Hf O O Hf Hf O In O O O O In O In O Mg O O O In In In O Mg O", "tags": "1100110000001101000110000111010110110110110000010000101110000101010101111222211212222121212221212122212221121111211212122121111222121111111122121111111111111111111", "positions_angstrom": [[1.862, 2.07, 13.689], [1.05, 4.606, 13.296], [2.245, 6.961, 6.046], [9.739, 0.756, 5.26], [1.706, 0.546, 10.809], [7.759, 10.169, 9.56], [4.377, 3.445, 6.828], [8.325, 4.834, 6.608], [2.793, 5.748, 6.975], [3.972, 4.904, 6.196], [1.731, 2.239, 8.898], [9.006, 8.667, 5.588], [4.849, 10.425, 12.225], [3.497, 9.673, 12.656], [6.05, 4.673, 8.836], [8.489, 1.292, 12.77], [5.438, 9.182, 6.664], [8.047, 7.608, 6.385], [8.058, 1.578, 7.031], [0.808, 2.96, 11.295], [4.089, 7.685, 10.726], [2.16, 9.079, 7.797], [0.265, 2.458, 6.836], [9.608, 6.411, 8.619], [4.755, 3.789, 8.388], [6.934, 4.036, 9.989], [8.148, 8.5, 15.018], [9.258, 10.465, 10.203], [3.973, 8.956, 5.989], [8.296, 4.787, 12.15], [6.451, 1.424, 6.908], [7.79, 2.235, 11.636], [3.254, 3.563, 12.097], [10.213, 9.863, 7.467], [8.656, 6.362, 11.614], [9.894, 1.374, 9.686], [1.187, 9.284, 5.39], [5.698, 6.193, 9.26], [4.555, 3.049, 12.927], [9.506, 5.06, 7.721], [9.408, 6.131, 10.18], [1.697, 3.369, 12.607], [5.422, 9.258, 8.307], [1.712, 4.614, 7.447], [3.032, 2.526, 6.714], [6.487, 8.022, 6.258], [5.645, 2.652, 6.196], [4.37, 7.022, 9.367], [9.346, 2.083, 6.17], [3.34, 6.514, 8.287], [2.411, 8.58, 6.261], [6.914, 4.845, 7.455], [7.443, 0.72, 13.816], [8.411, 7.38, 7.994], [10.401, 9.326, 9.833], [9.141, 0.084, 11.828], [0.905, 1.784, 10.2], [0.404, 7.352, 8.39], [8.251, 6.157, 5.671], [1.647, 2.975, 7.469], [6.047, 0.08, 6.105], [5.28, 6.527, 15.165], [5.942, 1.275, 8.441], [7.205, 3.713, 11.556], [10.173, 9.781, 5.846], [6.164, 10.409, 9.318], [8.738, 3.546, 5.687], [5.293, 10.37, 10.644], [0.667, 8.96, 8.411], [5.835, 3.858, 12.358], [9.573, 2.187, 13.609], [4.823, 1.47, 12.626], [6.399, 6.156, 18.618], [1.572, 4.132, 21.929], [8.569, 4.125, 21.935], [-0.18, -0.01, 21.638], [-0.174, 6.715, 23.031], [6.97, 7.854, 19.272], [3.292, 8.933, 17.573], [6.823, 5.241, 21.65], [6.695, 9.758, 14.946], [6.823, -0.008, 21.644], [5.075, 5.571, 23.462], [-0.195, 2.712, 21.446], [3.322, 1.462, 23.03], [6.886, 9.1, 17.67], [1.57, 0.322, 23.448], [5.076, 3.657, 19.698], [5.069, 2.76, 23.415], [1.623, 9.137, 19.826], [1.58, 8.015, 23.394], [3.339, 7.964, 21.442], [-0.183, 1.463, 23.03], [8.826, 7.03, 18.466], [3.33, 6.717, 23.03], [6.423, 5.734, 15.987], [8.576, 8.012, 23.408], [9.644, 6.757, 12.815], [1.576, 5.575, 23.454], [1.564, 2.762, 23.396], [5.076, 9.377, 21.926], [8.413, 0.05, 18.065], [8.572, 0.317, 23.455], [3.325, -0.008, 21.636], [5.08, 8.013, 23.405], [7.001, 2.801, 19.294], [5.086, 10.244, 17.919], [5.075, 4.126, 21.938], [5.101, 6.133, 13.621], [3.161, 2.763, 19.296], [1.641, 4.066, 19.854], [5.047, 4.994, 17.62], [5.067, 0.317, 23.453], [1.272, 1.861, 18.818], [1.296, 7.379, 15.555], [6.82, 1.463, 23.037], [5.188, 8.165, 15.26], [8.571, 9.376, 21.928], [3.735, 3.33, 17.409], [8.578, 5.57, 23.459], [3.33, 2.713, 21.449], [8.545, 9.207, 19.832], [3.327, 5.239, 21.645], [2.81, 2.687, 15.662], [-0.435, 4.481, 17.765], [8.908, 1.765, 18.946], [3.65, 0.885, 18.781], [8.563, 2.76, 23.413], [6.818, 2.71, 21.452], [1.574, 9.381, 21.922], [5.948, 9.446, 12.962], [-0.178, 5.238, 21.644], [3.168, 7.734, 19.271], [6.516, 0.927, 18.742], [-0.175, 3.211, 19.284], [8.509, 4.067, 19.902], [-0.195, 9.61, 17.932], [6.833, 3.773, 17.597], [0.824, 5.737, 16.676], [5.051, 8.776, 19.629], [-0.18, 7.962, 21.445], [6.828, 6.717, 23.037], [-0.176, 8.091, 19.254], [6.829, 7.961, 21.447], [1.743, 0.008, 18.031], [1.691, 1.032, 16.149], [3.785, 5.997, 18.814], [1.624, 4.143, 15.929], [9.596, 5.8, 15.556], [1.705, 10.583, 12.749], [4.321, 3.216, 14.506], [8.169, 5.416, 17.203], [5.298, 0.268, 16.076], [3.163, 7.962, 15.846], [7.328, 7.195, 11.384], [0.388, 9.803, 14.071], [3.986, 6.1, 16.12], [5.543, 7.522, 12.272], [-0.176, 1.007, 15.157], [10.019, 7.921, 14.53], [8.633, 0.612, 16.237], [9.756, 4.883, 13.706], [1.261, 6.92, 18.417]]}, "run_times": ["melt and quench of 2 cells with the learned potential PET-MAD, 64 runs (163 atoms): 2,043 to 5,865 s each on 4 vCPUs (AMD EPYC, Intel Xeon).", "r²SCAN relaxation, 128 runs (163 atoms): 87 to 713 s each on 16 vCPUs (AMD EPYC, Intel Xeon).", "HSE06 single point, 4 runs (163 atoms): 634 to 851 s each on 16 vCPUs (AMD EPYC, Intel Xeon)."]}